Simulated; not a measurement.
{"formula": "GdAs", "space_group": "Fm-3m", "property": "relaxed structure and ground state", "method": {"name": "rVV10", "program": "VASP 6.6.1", "in_general": "The crystal is relaxed with density functional theory in VASP, a plane-wave PAW code, using rVV10, a nonlocal van der Waals functional, with spin. DFT starts from a learned potential's guess (PET-MAD or PET-OMat) where that lies near the starting structure, and from the starting structure too where the guess goes far. A few collinear magnetic orders are tried wherever a moment survives, and the relaxation keeps the starting symmetry unless such an order lowers it. All this is at 0 K, for perfectly ordered crystals, without zero-point energy, spin–orbit coupling or a Hubbard U. VASP gives the energies, forces and stresses, and our own optimiser moves the atoms and the cell, with the stress corrected for the finite cutoff."}, "caution": "Some of these results are doubtful; see the notes after them.", "values": {"volume_Å3_per_atom": 26.03, "density_g_per_cm3": 7.41, "formation_energy_eV_per_atom": -1.506, "band_gap_eV": 0.0, "magnetic_order": "ferromagnetic", "net_spin_moment_μB_per_formula_unit": 7.0, "largest_atomic_spin_moment_μB": 6.94}, "structure": {"cell": {"a": 5.927}, "sites": [["Gd", "4a", 0, 0, 0], ["As", "4b", 0.5, 0.5, 0.5]], "relaxed_in": "rVV10", "starting_structure": "a measured one from the Crystallography Open Database", "before_relaxation": {"space_group": "Fm-3m", "cell": {"a": 5.854}, "sites": [["Gd", "4a", 0, 0, 0], ["As", "4b", 0.5, 0.5, 0.5]]}}, "measured": ["Measured at an unlisted temperature: a = 5.854 Å (Wyckoff, Crystal Structures, volume 1, 1963; COD 9008637). The relaxed volume is 3.8% larger."], "notes_on_the_results": {"notes": ["Relaxed GdAs: space group Fm-3m, 2 atoms in the primitive cell, 26.03 Å³ per atom, 7.41 g/cm³", "Neighbours: Gd has 6 As at 2.96 Å [GdAs₆ octahedron]. As has 6 Gd at 2.96 Å.", "Formation energy: −1.506 eV per atom, from hcp Gd (space group P6_3/mmc, antiferromagnetic in rVV10, unlike the real metal) and grey As (space group R-3m).", "Magnetism: undecided, since the lowest states are too close to rank with confidence. One has opposed spins and no net moment, and the results here are for another, which is ferromagnetic, with a net moment of 7.00 μB per formula unit (μ₀M = 1.566 T). The moments within atomic spheres, whose radii are about 0.4 of each atom's shortest bond and so grow with it, are Gd 6.94, As −0.06 μB.", "This is the lowest state found from four collinear starts. On the structure relaxed from parallel spins, rougher runs with fewer k-points give the states these energies in meV per Gd, by the share of Gd–Gd pairs that are opposed: parallel, 0; half at 4.19 Å and all at 5.92 Å, +0.2; 2/3 at 4.19 Å and none at 5.92 Å, +1.1; 2/3 at 4.19 Å and 1/3 at 5.92 Å, +2.3. With each relaxed and with the full k-points, the best other state lies 0.3 meV per Gd higher.", "Band gap (rVV10): none, so it is a metal. Its electrons could fill whole bands, but these overlap the next by at least 1.10 eV. The density of states at the Fermi level, averaged over about 0.1 eV, is 0.08 per eV per atom. Its spin polarisation is 58%, in favour of the majority spin. It isn't a half-metal: the minority spin has a gap of 0.30 eV, but the Fermi level lies 0.07 eV above it."]}, "run_times": {"this_calculation": ["VASP, rVV10 single point, 7 runs (spin-polarised): from 32 s (2 atoms, 9×9×9 k-mesh, light settings) to 12 min (8 atoms, 864 k-points) on 16 vCPUs, summing to 20 min.", "The learned potential PET-OMat, finite-difference Hessian to precondition DFT's relaxation, 4 runs: from 7 s to 9 s (both of those: 2 atoms) on 4 vCPUs (AMD EPYC), summing to 32 s.", "VASP, rVV10 relaxation, 4 runs (spin-polarised): from 72 s (2 atoms, 1,024 k-points, 2 steps) to 10 min (4 atoms, 1,728 k-points, 3 steps) on 16 vCPUs, summing to 16 min.", "VASP, rVV10 single point with band energies (2 atoms, 3,456 k-points, bands at 89 k-points, spin-polarised): 75 s on 16 vCPUs (AMD EPYC).", "Together these used 10 vCPU-hours."]}}